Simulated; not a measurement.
{"formula": "La2MnPd3Ge4", "space_group": "P-4m2", "property": "orbital make-up of the electronic states", "method": {"name": "r²SCAN, with Löwdin's projections of the states", "program": "our DFT code", "known_error": "In our tests on 61 crystals, our DFT code and VASP agreed within 0.05 eV on a centre and 1 point on a share nine times in ten, but another choice of orbitals often changes a share by 10 to 60% of itself, and typically moves a centre by 0.1 eV, or by 0.3 for an early metal's d and 0.7 for a metal's p."}, "notes": ["Our DFT code projects the states on free atoms' orbitals, made orthogonal by Löwdin's method, and our own script averages over energy, so counts and shares are approximate.", "A shell's centre is the mean energy of the middle 80% of its filled states, over all its element's atoms, and its marks are the means around their 10% and 90% points. Its count includes its share of the bonds, so a formally empty shell has one too.", "Energies are from the Fermi level, and states are counted down to −12 eV, or −17 for La 5d, Ge 4s and Ge 4p. A shell may have gaps between its marks, so its centre is a mean and needn't be a level. Weight in a distant band can pull a mark far out, and the centre too.", "Densities of states are of both spins, and are converged to about 5%, except beside narrow peaks and in dips. Those at the Fermi level are averaged over about 0.1 eV, so beside a steep edge they take in its tail.", "The rest of the states lies in shells that aren't named, such as most elements' outer s, or in no orbital, as between the atoms. Most metals' empty p shells aren't projected on, so their neighbours' counts and shares take in part of that weight.", "The d shell of La is wide enough to take in part of the neighbours' states, so its weight in the filled states and at the Fermi level can be too high.", "The f shell of La is empty in the free atom, so its count is mixed in from other states, and its weight in the filled states and at the Fermi level depends much on the projection.", "The remaining notes are on the crystal's structure and ground state.", "r²SCAN can give a metal moments that are too large, or that the real one lacks, and can choose the wrong order."], "values": {"filled_shells": {"La 5d": {"electrons_per_atom": 2.1, "centre_eV": -2.48, "lower_mark_eV": -7.6, "upper_mark_eV": -0.4}, "La 4f": {"electrons_per_atom": 0.2, "centre_eV": -1.77, "lower_mark_eV": -5.1, "upper_mark_eV": -0.2}, "Mn 3d": {"electrons_per_atom": 5.5, "centre_eV": -3.2, "lower_mark_eV": -4.4, "upper_mark_eV": -1.2}, "Pd 4d": {"electrons_per_atom": 9.2, "centre_eV": -3.62, "lower_mark_eV": -5.1, "upper_mark_eV": -1.9}, "Ge 4s": {"electrons_per_atom": 1.4, "centre_eV": -8.69, "lower_mark_eV": -10.3, "upper_mark_eV": -3.1}, "Ge 4p": {"electrons_per_atom": 2.9, "centre_eV": -2.94, "lower_mark_eV": -5.5, "upper_mark_eV": -0.6}}, "states_at_the_fermi_level_per_eV_per_atom": 0.41, "mean_states_per_eV_per_atom_in_ranges_from_the_fermi_level": {"−1.5 to 0 eV": 0.59, "−0.3 to 0 eV": 0.47, "0 to 0.3 eV": 0.44, "0 to 1.5 eV": 0.44}, "shares_at_the_fermi_level_percent": {"Ge 4p": 34, "La 5d": 24, "Pd 4d": 17, "Mn 3d": 10, "Ge 4s": 5, "La 4f": 4, "the rest": 6}, "states_at_the_fermi_level_per_eV_per_atom_of_its_element": {"La 5d": 0.49, "La 4f": 0.084, "Mn 3d": 0.42, "Pd 4d": 0.24, "Ge 4s": 0.047, "Ge 4p": 0.36}}, "structure": {"cell": {"a": 4.332, "c": 10.462}, "sites": [["La", "2g", 0, 0.5, 0.2547], ["Mn", "1a", 0, 0, 0], ["Pd", "1b", 0.5, 0.5, 0], ["Pd", "2g", 0, 0.5, 0.6241], ["Ge", "1c", 0.5, 0.5, 0.5], ["Ge", "1d", 0, 0, 0.5], ["Ge", "2g", 0, 0.5, 0.865]], "relaxed_in": "r²SCAN", "starting_structure": "a calculated one from the Alexandria database"}, "ground_state": {"method": "r²SCAN", "program": "our DFT code", "energy_above_hull_meV_per_atom": 19, "magnetic_order": "antiferromagnetic"}, "notes_on_the_results": {"notes": ["Within 1.5 eV of the Fermi level the density of states, per eV and atom and averaged over about 0.1 eV, is highest (0.72) at −0.95 eV. Within 1.5 eV of the Fermi level it is lowest (0.29) at +0.80 eV."]}, "run_times": {"this_property": ["Our DFT code, r²SCAN single point with density of states (20 atoms, 192 k-points, 900-point k-mesh for the density of states, spin-polarised): 2.5 min on 16 vCPUs (Intel Xeon)."]}}